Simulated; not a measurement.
{"formula": "ScMgGa2", "space_group": "Cmcm", "property": "Bader charges", "method": {"name": "r²SCAN, with Bader's analysis of the density", "program": "our DFT code", "known_error": "In our tests on over 100 crystals, our DFT code's and VASP's mean charges of an element differed by 0.01 e in the median, and by about 0.3 e at most, in perchlorates, where our DFT code's match a calculation with all the electrons."}, "notes": ["A Bader charge is not an oxidation state: in a salt it's usually smaller, and in an alloy it also counts how the atoms share the space.", "Our own script averages the atoms' charges, and gives any maximum of the density on a bond between two like atoms of a non-metal or metalloid to those atoms.", "Electrons between the atoms, as in an electride, count as an atom's unless the density has a maximum there."], "values": {"mean_charges_e": {"Sc": 1.47, "Mg": 1.52, "Ga": -1.5}, "mean_basin_volumes_Å3": {"Sc": 12.8, "Mg": 7.1, "Ga": 28.9}}, "structure": {"cell": {"a": 4.115, "b": 11.811, "c": 6.395}, "sites": [["Sc", "4c", 0, 0.052, 0.25], ["Mg", "4c", 0, 0.7769, 0.25], ["Ga", "8f", 0, 0.3976, 0.0522]], "relaxed_in": "r²SCAN", "starting_structure": "a calculated one from the Alexandria database"}, "ground_state": {"method": "r²SCAN", "program": "our DFT code", "energy_above_hull_meV_per_atom": 47, "magnetic_order": "none"}, "notes_on_the_results": {"notes": ["The remaining notes are on the crystal's structure and ground state.", "The crystal lies 47 meV per atom above another structure of this formula, one from Alexandria in space group P4/mmm."]}, "run_times": {"this_property": ["Our DFT code, r²SCAN single point with Bader charges (8 atoms, 600 k-points): 21 s on 4 vCPUs (AMD EPYC)."]}}